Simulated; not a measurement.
{"material": "amorphous SiO₂/largely crystalline HfO₂ with an oxide layer of 75% Ge and 25% Mg", "family": "dipole layers between amorphous silica and largely crystalline hafnia", "design": {"dopant": "Mg", "codopant": "Ge", "share": 75}, "added_cations_1e14_per_cm2": {"Ge": 5.44, "Mg": 1.81}, "method": "Learned potentials made this structure. NEP89 quenched the two films, and PET-MAD relaxed them, and then, with every mass set to 25 u, melted the middle of the stack at 5000 K, held it at 3200 K for 4.5 ps, cooled it to 1400 K in 9 ps and then to 100 K, and relaxed it. r²SCAN at 500 eV (PAW, Γ point, dipole correction) then relaxed it for up to 12 steps, towards 0.12 eV/Å. Atoms tagged 0 stayed where the potentials put them, and those tagged 2 moved as one body. The undoped stacks' and crystalline oxides' values were calculated beforehand in the DFT code, with the same PAW files. A threshold shift is the vacuum step of a blank, which is the same stack with a layer of HfO₂, less this stack's.", "check_against_measurements": "This method missed its check: for six elements, differences between mean shifts were 0.32 V off, where 0.25 was allowed and predicting no change gives 0.44. That supports a large change's direction, and not its size. The other quantities are unchecked. No measured shift was compared for Ge.", "limits": "There is no silicon channel, gate metal or fixed charge, and the layer was put at the interface by hand. The potentials have no explicit long-range electrostatics. PET-MAD's energies favour large dipoles more than r²SCAN's do, so it probably exaggerates differences between layers. The slab's free faces can set its gap. The melt's height is fixed by an assumed volume for each oxide, which the added thickness mostly repeats.", "note": "This is one small glass. Its step scatters from glass to glass by 0.6 to 1.2 V, depending on the layer, so only the mean of many is a prediction. A state's shares are as the DFT code divides it among the atoms, and another division would give other shares.", "zero_of_the_shifts": "The blank only adds HfO₂ to HfO₂, which should shift nothing, yet its vacuum step lies 0.26 ± 0.05 V from that of the stack with no layer, for an unknown cause. So the zero of these shifts is unsure by about that much, and those from the blank were mostly more negative than the measured ones. This layer's mean shift is negative from the blank and positive from the stack with no layer, so the calculation doesn't show which way it moves a threshold.", "threshold_shift_of_all_cells_V": {"mean": -0.193, "standard_error": 0.07, "cells": 127, "mean_from_the_stack_with_no_layer": 0.063}, "r2SCAN": {"vacuum_step_hafnia_less_silica_eV": -1.288, "slab_gap_eV": 3.857, "highest_filled_state_shares": {"Si": 0.04, "O": 0.95, "Hf": 0.0, "Mg": 0.01, "Ge": 0.0}, "lowest_empty_state_shares": {"Si": 0.03, "O": 0.61, "Hf": 0.1, "Mg": 0.02, "Ge": 0.23}, "threshold_shift_V": 0.667, "largest_force_left_eV_per_angstrom": 0.108, "dopants": {"Ge": {"effective_coordination_number": 3.93, "oxygen_bond_angstrom": 1.747, "share_of_its_oxygens_on_Si": 0.3, "share_of_its_oxygens_on_Hf": 0.55}, "Mg": {"effective_coordination_number": 3.72, "oxygen_bond_angstrom": 1.978, "share_of_its_oxygens_on_Si": 0.57, "share_of_its_oxygens_on_Hf": 0.43}}, "Si_O_Si_bridges": 42, "oxygens_on_one_Si": 12, "O_O_bonds": 0}, "structure_from_the_learned_potentials": {"cell_angstrom": [10.5, 10.5, 29.0], "elements": "Si O O Si Si O O O O Si O O O Si O Si O Si O O O O Si O Si Si Si Si O O Si O O O Si Si Si Si O O O O Si O O O Si O O O O O O O O Si O O O O O O O O O Si O Si O Si O Si O O O Hf O O Hf O Hf Hf Hf O O Hf Hf O Hf O O O Hf O Hf O O O O O Hf Hf O O Hf O Hf O O O O O O Hf Hf O O Hf O O O O O Hf O Hf O O O Hf O Hf O O O Hf Hf O O Hf O O O O O Mg Ge Mg O Ge O O Ge O O O Ge O Ge O O O Ge O O O", "tags": "0111101011101010110111000111001100110100100001010011111111011110001000012122112121212112222112111121222122111121111221221211222222122112121121211111111111111111111111", "positions_angstrom": [[6.169, 8.598, 8.467], [10.096, 9.869, 11.787], [10.098, 3.155, 9.717], [8.826, 0.331, 11.444], [5.739, 4.373, 11.696], [3.147, 6.063, 6.708], [1.085, 7.584, 11.277], [7.966, 6.501, 5.965], [5.309, 8.087, 9.716], [7.597, 8.262, 11.975], [7.931, 6.964, 15.704], [3.481, 0.656, 8.128], [5.176, 2.477, 15.241], [1.668, 5.991, 7.398], [6.057, 7.69, 12.102], [1.436, 3.488, 6.099], [1.99, 9.954, 10.848], [2.671, 10.449, 12.244], [7.749, 8.847, 8.659], [1.651, 0.192, 13.46], [5.043, 1.278, 10.127], [8.789, 1.644, 12.381], [9.06, 3.06, 6.445], [9.16, 4.525, 7.089], [2.323, 1.757, 8.316], [0.315, 3.757, 11.082], [3.59, 8.273, 16.769], [1.976, 6.452, 10.499], [2.502, 4.258, 5.086], [5.231, 5.897, 5.308], [8.94, 7.974, 9.286], [6.994, 3.37, 11.644], [0.892, 1.212, 8.837], [1.892, 6.64, 8.878], [5.121, 7.018, 10.89], [8.376, 3.208, 12.451], [6.396, 6.218, 6.452], [0.626, 9.071, 10.809], [6.425, 4.864, 7.389], [9.197, 1.808, 7.478], [8.541, 8.025, 13.274], [5.918, 7.503, 7.308], [6.14, 3.351, 6.812], [2.119, 2.193, 6.763], [5.834, 2.175, 7.882], [2.88, 2.69, 9.533], [3.899, 4.96, 5.735], [6.1, 9.286, 14.309], [10.445, 3.09, 5.504], [4.702, 3.563, 6.063], [5.649, 4.888, 13.216], [3.349, 1.394, 12.021], [1.286, 5.038, 10.803], [9.467, 4.255, 11.909], [5.879, 5.601, 10.654], [3.875, 2.234, 10.747], [3.529, 6.672, 11.015], [8.91, 0.798, 9.893], [7.493, 2.953, 5.93], [5.91, 5.001, 15.811], [8.386, 7.515, 10.751], [10.311, 8.846, 9.418], [8.689, 4.251, 16.469], [9.209, 6.753, 8.296], [0.376, 6.528, 6.478], [5.028, 0.92, 8.546], [7.536, 9.868, 11.687], [9.854, 1.72, 8.961], [5.696, 10.062, 8.046], [9.309, 6.097, 6.848], [1.32, 4.409, 7.459], [0.53, 7.556, 16.882], [7.293, 10.086, 22.096], [7.723, 0.348, 18.939], [2.039, 2.35, 23.862], [5.543, 3.722, 22.387], [9.48, 6.165, 19.812], [0.358, 3.042, 15.146], [3.795, 6.306, 23.489], [7.507, 1.33, 15.035], [2.043, 3.72, 22.389], [5.959, 9.86, 18.655], [9.042, 8.972, 22.389], [0.86, 4.009, 17.975], [5.546, 5.16, 23.913], [7.117, 2.303, 19.653], [0.332, 7.74, 19.882], [7.292, 7.56, 21.905], [0.295, 6.307, 23.489], [0.29, 7.559, 21.905], [9.043, 7.602, 23.862], [5.536, 8.517, 20.262], [1.108, 2.029, 17.24], [5.545, 10.41, 23.912], [2.597, 4.92, 18.632], [3.884, 8.985, 18.196], [9.001, 8.666, 20.253], [9.713, 1.857, 17.919], [2.04, 7.6, 23.864], [3.799, 9.35, 12.643], [2.042, 8.971, 22.391], [7.295, 6.307, 23.488], [3.788, 7.559, 21.906], [4.888, 7.427, 16.373], [0.293, 1.058, 23.487], [0.293, 10.085, 22.099], [6.971, 3.052, 15.847], [4.251, 6.156, 18.732], [2.006, 8.865, 20.304], [8.314, 9.654, 16.23], [0.289, 2.309, 21.903], [3.74, 3.397, 17.731], [0.126, 8.139, 15.373], [9.392, 4.574, 18.425], [7.678, 7.142, 19.901], [9.043, 10.41, 23.913], [3.786, 2.309, 21.903], [6.588, 6.528, 17.002], [0.295, 4.836, 22.1], [2.044, 10.409, 23.913], [2.501, 1.926, 15.636], [5.54, 2.352, 23.858], [2.51, 3.795, 20.199], [3.649, 7.693, 19.826], [2.046, 5.159, 23.914], [3.793, 1.058, 23.487], [9.04, 2.352, 23.858], [3.793, 4.835, 22.099], [5.541, 7.601, 23.861], [9.043, 3.723, 22.387], [7.08, 8.122, 18.252], [7.294, 1.058, 23.485], [3.792, 10.085, 22.099], [0.532, 0.229, 16.503], [6.855, 2.78, 17.764], [5.542, 8.973, 22.388], [3.773, 2.228, 19.731], [7.288, 2.311, 21.902], [5.511, 3.418, 20.244], [9.367, 10.41, 17.678], [9.044, 5.16, 23.913], [2.289, 1.397, 18.703], [7.294, 4.838, 22.097], [10.313, 6.225, 17.284], [4.109, 6.976, 13.937], [1.382, 9.801, 15.081], [9.665, 4.237, 14.989], [1.51, 2.176, 13.763], [1.856, 6.449, 19.661], [9.226, 7.236, 14.625], [0.084, 8.673, 18.023], [7.408, 5.578, 18.551], [4.718, 5.459, 14.555], [10.106, 5.766, 14.283], [8.74, 3.51, 20.024], [1.061, 2.734, 12.015], [3.761, 3.052, 15.976], [5.653, 10.394, 16.785], [6.849, 10.322, 15.529], [3.309, 9.188, 15.414], [8.214, 3.658, 14.044], [2.173, 7.428, 16.912], [4.489, 8.679, 14.076], [3.312, 4.578, 15.138], [4.383, 3.612, 11.357], [5.299, 0.915, 19.692]]}, "structure_after_r2SCAN": {"cell_angstrom": [10.5, 10.5, 29.0], "elements": "Si O O Si Si O O O O Si O O O Si O Si O Si O O O O Si O Si Si Si Si O O Si O O O Si Si Si Si O O O O Si O O O Si O O O O O O O O Si O O O O O O O O O Si O Si O Si O Si O O O Hf O O Hf O Hf Hf Hf O O Hf Hf O Hf O O O Hf O Hf O O O O O Hf Hf O O Hf O Hf O O O O O O Hf Hf O O Hf O O O O O Hf O Hf O O O Hf O Hf O O O Hf Hf O O Hf O O O O O Mg Ge Mg O Ge O O Ge O O O Ge O Ge O O O Ge O O O", "tags": "0111101011101010110111000111001100110100100001010011111111011110001000012122112121212112222112111121222122111121111221221211222222122112121121211111111111111111111111", "positions_angstrom": [[6.169, 8.598, 8.467], [10.021, 9.825, 11.806], [10.08, 3.149, 9.737], [8.771, 0.308, 11.44], [5.669, 4.351, 11.733], [3.147, 6.063, 6.708], [1.037, 7.562, 11.284], [7.966, 6.501, 5.965], [5.312, 8.062, 9.711], [7.532, 8.25, 11.967], [7.681, 6.969, 15.727], [3.481, 0.656, 8.128], [4.965, 2.383, 15.398], [1.668, 5.991, 7.398], [6.002, 7.67, 12.104], [1.436, 3.488, 6.099], [1.912, 9.955, 10.901], [2.568, 10.446, 12.311], [7.749, 8.847, 8.659], [1.54, 0.209, 13.525], [5.034, 1.271, 10.128], [8.716, 1.599, 12.411], [9.06, 3.06, 6.445], [9.16, 4.525, 7.089], [2.323, 1.757, 8.316], [0.275, 3.739, 11.121], [3.349, 8.155, 16.868], [1.936, 6.439, 10.502], [2.502, 4.258, 5.086], [5.231, 5.897, 5.308], [8.922, 7.962, 9.296], [6.935, 3.363, 11.676], [0.892, 1.212, 8.837], [1.892, 6.64, 8.878], [5.08, 7.003, 10.891], [8.301, 3.164, 12.497], [6.396, 6.218, 6.452], [0.572, 9.05, 10.834], [6.425, 4.864, 7.389], [9.197, 1.808, 7.478], [8.426, 8.049, 13.31], [5.918, 7.503, 7.308], [6.14, 3.351, 6.812], [2.119, 2.193, 6.763], [5.834, 2.175, 7.882], [2.874, 2.679, 9.54], [3.899, 4.96, 5.735], [5.899, 9.21, 14.416], [10.445, 3.09, 5.504], [4.702, 3.563, 6.063], [5.544, 4.851, 13.257], [3.329, 1.332, 12.025], [1.235, 5.03, 10.821], [9.423, 4.19, 11.974], [5.815, 5.569, 10.68], [3.846, 2.193, 10.766], [3.486, 6.676, 11.018], [8.911, 0.795, 9.899], [7.493, 2.953, 5.93], [5.722, 4.922, 15.854], [8.352, 7.499, 10.76], [10.287, 8.839, 9.429], [8.446, 4.23, 16.532], [9.209, 6.753, 8.296], [0.376, 6.528, 6.478], [5.028, 0.92, 8.546], [7.469, 9.851, 11.647], [9.854, 1.72, 8.961], [5.696, 10.062, 8.046], [9.309, 6.097, 6.848], [1.32, 4.409, 7.459], [0.276, 7.494, 16.989], [6.99, 9.929, 22.218], [7.469, 0.249, 19.046], [1.736, 2.193, 23.984], [5.241, 3.564, 22.508], [9.177, 6.027, 19.927], [0.153, 3.041, 15.229], [3.492, 6.148, 23.611], [7.282, 1.253, 15.108], [1.74, 3.563, 22.511], [5.706, 9.745, 18.754], [8.74, 8.815, 22.511], [0.576, 3.936, 18.096], [5.243, 5.003, 24.034], [6.833, 2.184, 19.758], [0.029, 7.602, 19.994], [6.989, 7.403, 22.027], [-0.008, 6.15, 23.611], [-0.013, 7.402, 22.026], [8.74, 7.444, 23.984], [5.268, 8.382, 20.374], [0.885, 1.969, 17.323], [5.242, 10.253, 24.034], [2.309, 4.799, 18.797], [3.646, 8.866, 18.297], [8.697, 8.522, 20.374], [9.474, 1.803, 18.0], [1.737, 7.443, 23.986], [3.633, 9.296, 12.746], [1.739, 8.814, 22.512], [6.992, 6.149, 23.61], [3.485, 7.402, 22.028], [4.638, 7.287, 16.482], [-0.01, 0.9, 23.609], [-0.01, 9.927, 22.22], [6.774, 2.974, 15.925], [3.951, 6.043, 18.883], [1.702, 8.734, 20.425], [8.088, 9.614, 16.363], [-0.014, 2.151, 22.024], [3.448, 3.326, 17.819], [-0.096, 8.104, 15.482], [9.095, 4.449, 18.539], [7.369, 7.021, 20.01], [8.74, 10.253, 24.034], [3.484, 2.151, 22.025], [6.389, 6.451, 17.052], [-0.008, 4.679, 22.221], [1.741, 10.252, 24.035], [2.268, 1.876, 15.718], [5.238, 2.194, 23.98], [2.216, 3.644, 20.335], [3.36, 7.587, 19.94], [1.743, 5.001, 24.036], [3.491, 0.9, 23.609], [8.737, 2.194, 23.98], [3.49, 4.678, 22.221], [5.238, 7.444, 23.982], [8.74, 3.565, 22.508], [6.811, 8.012, 18.35], [6.991, 0.901, 23.607], [3.49, 9.927, 22.221], [0.302, 0.17, 16.592], [6.688, 2.706, 17.856], [5.24, 8.815, 22.51], [3.491, 2.083, 19.87], [6.986, 2.154, 22.024], [5.211, 3.285, 20.346], [9.15, 10.356, 17.801], [8.741, 5.003, 24.034], [2.03, 1.288, 18.792], [6.991, 4.68, 22.218], [10.039, 6.173, 17.402], [3.978, 6.906, 13.974], [1.18, 9.788, 15.148], [9.452, 4.226, 15.074], [1.308, 2.183, 13.851], [1.561, 6.328, 19.795], [9.015, 7.233, 14.692], [-0.163, 8.6, 18.147], [7.138, 5.48, 18.618], [4.552, 5.374, 14.575], [9.874, 5.75, 14.36], [8.445, 3.383, 20.147], [1.037, 2.719, 12.05], [3.534, 2.998, 16.067], [5.424, 10.309, 16.893], [6.622, 10.255, 15.638], [3.087, 9.077, 15.511], [8.064, 3.58, 14.09], [1.919, 7.347, 17.027], [4.286, 8.61, 14.183], [3.141, 4.49, 15.138], [4.329, 3.57, 11.395], [5.022, 0.785, 19.796]]}, "run_times": ["melt and quench of 2 cells with the learned potential PET-MAD, 64 runs (166 atoms): 1,960 to 6,501 s each on 4 vCPUs (AMD EPYC, Intel Xeon).", "r²SCAN relaxation, 128 runs (166 atoms): 92 to 930 s each on 16 vCPUs (AMD EPYC, Intel Xeon).", "HSE06 single point, 4 runs (166 atoms): 463 to 975 s each on 16 vCPUs (AMD EPYC, Intel Xeon)."]}